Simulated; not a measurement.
{"formula": "Mo2TcSe4", "space_group": "P-1", "property": "band gap", "method": {"name": "HSE06, without phonons or spin–orbit coupling", "program": "dft", "known_error": "In our tests HSE06 closed several narrow gaps, of up to 0.3 eV, and an optical one of 0.75 eV. A zero can also be false where the real crystal has a lower symmetry."}, "notes": ["The calculation keeps the crystal's symmetry, so it could miss a gap that needs orbitals or charges to order, or atoms to pair."], "caution": "The crystal's structure or ground state is in some doubt; see the notes after the results.", "values": {"band_gap_eV": 0.0}, "structure": {"cell": {"a": 6.703, "b": 6.77, "c": 6.829, "alpha": 93.83, "beta": 91.89, "gamma": 93.55}, "sites": [["Mo", "2i", 0.0521, 0.4141, 0.2361], ["Mo", "2i", 0.0905, 0.7644, 0.4561], ["Tc", "2i", 0.253, 0.4529, 0.5816], ["Se", "2i", 0.1124, 0.2716, 0.869], ["Se", "2i", 0.2311, 0.1279, 0.3704], ["Se", "2i", 0.2782, 0.7891, 0.7792], ["Se", "2i", 0.3829, 0.6193, 0.274]], "relaxed_in": "r²SCAN", "starting_structure": "a guess, made by putting other elements into another crystal's structure, and relaxing or resizing it with learned potentials"}, "ground_state": {"method": "r²SCAN", "program": "dft", "energy_above_hull_meV_per_atom": 0, "band_gap_eV": 0.0, "magnetic_order": "none"}, "notes_on_the_results": {"notes": ["The bands touch, cross or nearly do, so any gap is under 0.05 eV.", "The band edges aren't followed once the gap has closed, so how far the bands overlap or have crossed is unknown.", "The remaining notes are on the crystal's structure and ground state.", "The ground state's bands, in r²SCAN, touch or overlap only slightly, and that functional can close a real gap."]}, "run_times": {"this_property": ["HSE06 single point with band energies, 3 runs (14 atoms, 48 k-points): from 31 s (bands at 15 k-points) to 82 s (bands at 11 k-points) on 16 vCPUs, summing to 3.1 min.", "HSE06 single point (14 atoms, 48 k-points): 67 s on 16 vCPUs (Intel Xeon).", "Together these used 68 vCPU-minutes."]}}